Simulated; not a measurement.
{"formula": "InAl3(BO3)4", "space_group": "R32", "property": "electric field gradients and quadrupole couplings", "method": {"name": "r²SCAN", "program": "dft", "known_error": "In our tests on 74 crystals, 83 quadrupole couplings of various elements lay typically 10% from the measured ones, and within 25% four times in five, though small ones can be far off."}, "notes": ["The gradients are for atoms at rest. Vzz is the tensor's principal value of largest size. A coupling is the size of eQVzz/h, for the isotope's tabulated quadrupole moment Q (Stone, IAEA, INDC(NDS)-0833, 2021). A site's number counts its element's sites in the structure's order.", "Spin–orbit coupling is left out, which can move the gradients at and beside In. In our tests it moved some heavy elements' by next to nothing, and Bi's in Bi₂Se₃ by over half.", "The remaining notes are on the crystal's structure and ground state.", "The gap in r²SCAN is typically 20 to 30% too narrow, by our tests."], "values": {"sites": {"In": {"Vzz_1e21_V_per_m2": -3.54, "asymmetry": 0.0, "isotope": "115In", "quadrupole_coupling_size_MHz": 66.1, "highest_NQR_line_MHz": 11.0}, "Al": {"Vzz_1e21_V_per_m2": -0.39, "asymmetry": 0.25, "Vzz_axis": "at 47° to its shortest bond (to O)", "isotope": "27Al", "quadrupole_coupling_size_MHz": 1.38, "highest_NQR_line_MHz": 0.409}, "B1": {"Vzz_1e21_V_per_m2": 3.0, "asymmetry": 0.0, "isotope": "11B", "quadrupole_coupling_size_MHz": 2.95, "highest_NQR_line_MHz": 1.47}, "B2": {"Vzz_1e21_V_per_m2": 2.87, "asymmetry": 0.01, "isotope": "11B", "quadrupole_coupling_size_MHz": 2.82, "highest_NQR_line_MHz": 1.41}, "O1": {"Vzz_1e21_V_per_m2": -6.94, "asymmetry": 0.74, "isotope": "17O", "quadrupole_coupling_size_MHz": 4.3, "highest_NQR_line_MHz": 1.19}, "O2": {"Vzz_1e21_V_per_m2": -8.03, "asymmetry": 0.66, "isotope": "17O", "quadrupole_coupling_size_MHz": 4.97, "highest_NQR_line_MHz": 1.39}, "O3": {"Vzz_1e21_V_per_m2": -7.73, "asymmetry": 0.42, "isotope": "17O", "quadrupole_coupling_size_MHz": 4.78, "highest_NQR_line_MHz": 1.39}}}, "structure": {"cell": {"a": 9.249, "c": 7.129}, "sites": [["In", "3a", 0, 0, 0], ["Al", "9d", 0.556, 0, 0], ["B", "3b", 0, 0, 0.5], ["B", "9e", 0.446, 0, 0.5], ["O", "9e", 0.5932, 0, 0.5], ["O", "9e", 0.8513, 0, 0.5], ["O", "18f", 0.0324, 0.2145, 0.1828]], "relaxed_in": "r²SCAN", "starting_structure": "a calculated one from the Alexandria database"}, "ground_state": {"method": "r²SCAN", "program": "dft", "energy_above_hull_meV_per_atom": 10, "magnetic_order": "none"}, "notes_on_the_results": {"notes": ["By Löwdin's projections, Al's p orbital along the axis of Vzz holds 0.42 electrons, and the two across it 0.39 each on average. These counts move charge from anions to cations, so they compare only between sites with like neighbours, and to about 0.03 electron. In our tests an imbalance of under 0.2 electron followed the gradient poorly."]}, "run_times": {"this_property": ["r²SCAN single point with electric field gradients (20 atoms, 208 k-points): 13 s on 4 vCPUs (AMD EPYC).", "r²SCAN single point (20 atoms, 208 k-points): 19 s on 4 vCPUs (AMD EPYC).", "Together these used 2.1 vCPU-minutes."]}}